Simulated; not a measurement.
{"step": "O–H → H on another O, sought towards the channel's middle, in a cell of charge +1", "site": "one of the stack's own O atoms", "place": "5.4 Å into the amorphous HfO₂ from interface 1, amorphous In₂O₃ under amorphous HfO₂", "stack": "amorphous HfO₂ on amorphous In₂O₃", "series": ["a proton's hop in amorphous HfO₂, towards the channel's middle, in a stack of amorphous HfO₂ on amorphous In₂O₃, by its depth at interface 1, amorphous In₂O₃ under amorphous HfO₂"], "model": "The clean cell has 250 atoms and is 11.0 × 11.0 Å in the plane. It repeats 14 Å of amorphous In₂O₃ and 12 Å of amorphous HfO₂, with no vacuum. The periodic stack has 14 Å of amorphous In₂O₃ and 12 Å of amorphous HfO₂, with two abrupt interfaces and no hydrogen. Both glasses were melted and quenched together, with walls to keep their cations from mixing, on the learned potential NEP89, and then annealed on the learned potential PET-MAD, while a restraint kept the layers from polarising along the normal. This one was chosen from 8 that r²SCAN relaxed, by their energies, gaps, built-in fields and odd coordinations. r²SCAN aged it by keeping whichever of 420 local disturbances lowered it without ordering the glass further, and relaxed its atoms and its period at a fixed area. It is one model of many possible local structures.", "method": "Plane-wave PAW DFT in our DFT code, with waves that fade out about a cutoff of 510 eV and end at 561, the one k-point (¼, ¼, ¼) and 0.01 eV of Gaussian smearing. A model of springs sketched routes for this step, with its possible partners and the sides from which they meet. A learned potential followed those, and proposed 3 routes. The meta-GGA r²SCAN took a single point at each one's top, and relaxed the ends of each, with all atoms free in a fixed lattice. It ran a climbing-image nudged elastic band of five inner images on 2 of them, and the one with about the lowest top is given, with a preference for the named bonds and for low ends. The screened hybrid HSE06 then relaxed that route's ends and band again. The values in the double range-separated hybrid HISS are single points on HSE06's structures. A charge's periodic images are removed by this study's own solution of Komsa and Pasquarello's model for layered dielectrics. A band edge is the bulk's in the same functional, lined up by the potential in its layer. Every functional's start, top and end were solved with a search for lower electronic states. This is one step at one site of one model, and another mechanism can be lower. The energies have no vibrations, tunnelling or temperature.", "known_errors": "Against 10 measured activation energies of H₂'s reaction with dangling bonds and of the H's loss, with zero-point terms, HSE06 was 0.35 eV off on average (16% of their size). That missed our marks, but beat predicting no change between like cases. The others' mean misses were: HISS 0.36 eV (17%), r²SCAN 0.39 eV (18%). At the Si and Ge of a channel, its barriers counted from H₂ in the gas were on average 0.33 eV too low (21%), and its energies to free an H atom 0.48 eV too high (18%). Some of the measured barriers count from H₂ dissolved in the oxide, which could move that first error by 0.1 eV (6%) either way. Those are all in Si, SiGe, SiC or SiO₂, and no other material's, passivant's or step's energy was checked. In 162 cases drawn at random, a wider search from another seed found a top over 0.1 eV lower in r²SCAN for 11, by up to 1.05 eV (65% of its barrier). In 124 cases, VASP's r²SCAN barrier on the same structures differed by 0.01 eV on average (0.9%).", "conventions": "The reaction energy is the end's less the start's. Each is this route's own local minimum, with the reactants or the products side by side, and their lowest form can lie well under it. Atoms keep their numbers in the clean stack, but for added ones and the site's own H, which follow those, and z runs across the layers. Each near atom is given in one periodic image, so a bond may cross the cell's edge. An IAO charge is an atom's charge in our DFT code's intrinsic atomic orbitals. This thin cell's gap is wider than the bulk's, so it can hold a carrier on atoms that it would leave in a thick layer.", "bonds_in_HSE06": {"broken": ["O119–Hf164", "O219–H251"], "formed": ["O243–H251"]}, "barrier_eV": {"HSE06": 0.45, "HISS": 0.51, "r²SCAN": 0.43}, "reverse_barrier_eV": {"HSE06": 0.8, "HISS": 0.89, "r²SCAN": 0.78}, "reaction_energy_eV": {"HSE06": -0.36, "HISS": -0.38, "r²SCAN": -0.35}, "agreement_of_the_functionals": {"spread_of_the_barrier": "0.08 eV, or 18% of HSE06's barrier", "all_give_the_reaction_energy_one_sign": true}, "paths": {"HSE06": {"distance_along_it_angstrom": [0.0, 0.54, 1.11, 1.64, 2.12, 2.74, 3.23], "uncorrected_energy_eV": [0.0, 0.12, 0.25, 0.44, -0.12, -0.31, -0.37], "lengths_angstrom": {"O119–Hf164": [2.23, 2.62, 3.08, 3.22, 3.25, 3.24, 3.26], "O219–H251": [0.97, 0.97, 0.99, 1.14, 1.75, 2.26, 2.67], "O243–H251": [2.48, 2.3, 1.95, 1.36, 0.99, 0.97, 0.97]}}, "r²SCAN": {"distance_along_it_angstrom": [0.0, 0.53, 1.09, 1.65, 2.15, 2.66, 3.17], "uncorrected_energy_eV": [0.0, 0.11, 0.23, 0.42, -0.13, -0.3, -0.37], "lengths_angstrom": {"O119–Hf164": [2.23, 2.59, 3.08, 3.25, 3.27, 3.25, 3.27], "O219–H251": [0.97, 0.98, 0.99, 1.15, 1.79, 2.22, 2.64], "O243–H251": [2.45, 2.3, 2.0, 1.36, 0.99, 0.97, 0.98]}}}, "hydrogen's_vibrations_in_r²SCAN": {"moving_atoms_with_all_others_held": ["H251"], "harmonic_modes_per_cm": {"start": [552, 864, 3558], "top": ["475i", 1284, 1363], "end": [657, 830, 3456]}, "zero_point_energy_to_add_eV": {"barrier": {"H": -0.144, "D": -0.102}, "reverse_barrier": {"H": -0.142, "D": -0.101}, "reaction_energy": {"H": -0.002, "D": -0.001}}}, "rates": {"about": "Estimates as (kT/h) exp(−barrier/kT), with any zero-point term above, and with no entropy or tunnelling. They are for atoms that already lie as at that end, so the supply of a reactant isn't in them. A barrier under 0.15 eV has none, nor has a path with no top between its ends, or an end that is held or that lies over a dip. The isotope ratio is from the harmonic partition functions of the modes above. An error of 0.1 eV is a factor of 18 at 125 °C, and of 6 at 400 °C.", "forward at 125 °C": {"log10_per_second": {"HSE06": 9.0, "HISS": 8.3, "r²SCAN": 9.3}, "spread_in_decades": 1.0, "rate_over_that_with_D_for_every_moving_H": 4.0}, "forward at 400 °C": {"log10_per_second": {"HSE06": 10.9, "HISS": 10.4, "r²SCAN": 11.0}, "spread_in_decades": 0.6, "rate_over_that_with_D_for_every_moving_H": 2.5}, "reverse at 125 °C": {"log10_per_second": {"HSE06": 4.6, "HISS": 3.5, "r²SCAN": 4.8}, "spread_in_decades": 1.3, "rate_over_that_with_D_for_every_moving_H": 3.8}, "reverse at 400 °C": {"log10_per_second": {"HSE06": 8.2, "HISS": 7.5, "r²SCAN": 8.4}, "spread_in_decades": 0.9, "rate_over_that_with_D_for_every_moving_H": 2.4}}, "electrons_in_HSE06": {"gap of amorphous In₂O₃, eV": 2.04, "start": {"iao_charges": {"H251": 0.4, "O219": -0.76, "O243": -0.79}}, "top": {"iao_charges": {"H251": 0.37, "O219": -0.75, "O243": -0.81}}, "end": {"iao_charges": {"H251": 0.39, "O219": -0.73, "O243": -0.78}}}, "ends_in_HSE06": {"start": [{"atom": "H251", "bonds_angstrom": {"O219": 0.967}}, {"atom": "O219", "bonds_angstrom": {"H251": 0.967, "Hf164": 2.142, "Hf155": 2.156}, "bond_angles_degrees": [109.9, 112.9, 131.1]}, {"atom": "O243", "bonds_angstrom": {"Hf149": 2.007, "Hf156": 2.094, "Hf139": 2.231}, "bond_angles_degrees": [104.9, 112.0, 119.7]}], "end": [{"atom": "H251", "bonds_angstrom": {"O243": 0.971}}, {"atom": "O219", "bonds_angstrom": {"Hf164": 1.906, "Hf155": 2.002}, "bond_angles_degrees": [132.1]}, {"atom": "O243", "bonds_angstrom": {"H251": 0.971, "Hf149": 2.131, "Hf156": 2.292, "Hf139": 2.448}, "bond_angles_degrees": [99.0, 101.7, 107.4, 109.2, 115.6, 121.6]}]}, "near_atoms_in_HSE06_angstrom": {"start": {"H251": [0.32, -0.25, 0.53], "O219": [-0.13, -0.06, 1.36], "O243": [-0.05, 0.67, -1.74], "Hf149": [-1.19, 2.02, -0.79], "O235": [-1.54, -1.43, -0.69], "Hf155": [-2.18, -0.71, 1.27], "Hf164": [0.79, 1.55, 2.44], "O95": [-0.39, 2.54, 1.04], "Hf156": [-0.94, -1.02, -2.6], "O93": [-2.74, 0.92, 0.0], "O245": [2.32, -1.19, -1.37], "O59": [2.47, 1.2, 1.14], "O210": [-1.2, -2.6, 1.55], "O232": [1.04, -3.05, 0.47], "O55": [0.23, -2.66, -2.16], "O224": [0.46, 3.24, -2.03], "O113": [0.58, -0.41, -3.92], "Hf162": [0.78, -2.99, 2.45], "O124": [-2.89, 0.85, 2.52], "O190": [-2.21, 2.33, -2.45], "O172": [2.09, 0.31, 3.39], "Hf139": [1.13, 1.59, -3.39], "O197": [2.78, 1.89, -2.25], "O236": [-0.59, 1.54, 3.9], "O214": [-0.13, -1.89, 3.85], "O119": [1.53, 3.63, 2.13]}, "top, those over 0.1 Å from the start": {"H251": [0.0, 0.0, 0.0], "O219": [-0.18, -0.18, 1.11], "O243": [-0.08, 0.44, -1.28], "O235": [-1.77, -1.56, -0.73], "Hf164": [0.65, 1.13, 2.37], "O95": [-0.21, 2.53, 1.12], "O59": [2.46, 1.31, 1.28], "O113": [0.55, -0.31, -3.78], "O190": [-2.12, 2.24, -2.42], "O172": [2.08, 0.12, 3.38], "Hf139": [1.21, 1.63, -3.46], "O119": [1.6, 4.16, 1.84]}, "end, those over 0.1 Å from the start": {"H251": [0.75, 0.05, -1.05], "O219": [-0.25, -0.2, 1.42], "O243": [0.09, 0.55, -1.55], "Hf149": [-1.15, 2.02, -0.63], "O235": [-1.65, -1.49, -0.77], "Hf164": [0.65, 1.14, 2.43], "O95": [-0.18, 2.54, 1.12], "Hf156": [-1.02, -1.13, -2.65], "O59": [2.46, 1.3, 1.28], "O190": [-2.08, 2.16, -2.39], "O172": [2.1, 0.11, 3.41], "O119": [1.62, 4.19, 1.83]}}, "other_routes_in_r²SCAN": ["Its top lies 0.16 eV over the given one's."], "run_times": ["r²SCAN relaxation in our DFT code (250 atoms): 114 s on 16 vCPUs (AMD EPYC).", "r²SCAN single point with a search for lower states in our DFT code, 4 runs (250 to 251 atoms): 163 to 225 s each on 32 vCPUs (AMD EPYC).", "sketches of the reaction's routes from a model of springs: 3 s on 2 vCPUs (AMD EPYC).", "searches for saddles and their ends with a learned potential, and not DFT (251 atoms): 11 s on one shared H100.", "r²SCAN single point in our DFT code, 3 runs (251 atoms): 59 to 90 s each on 16 vCPUs (AMD EPYC).", "r²SCAN relaxation of a reaction's end in our DFT code, 6 runs (251 atoms): 141 to 199 s each on 16 vCPUs (AMD EPYC, Intel Xeon).", "r²SCAN elastic band in our DFT code, 2 runs (251 atoms): 428 to 556 s each on 32 vCPUs (AMD EPYC).", "HSE06 relaxation in our DFT code (250 atoms): 29 s on one H200.", "HSE06 single point with a search for lower states in our DFT code, 4 runs (250 to 251 atoms): 55 to 64 s each on one H200.", "HSE06 relaxation of a reaction's end in our DFT code, 2 runs (251 atoms): 23 to 27 s each on one H200.", "HSE06 elastic band in our DFT code (251 atoms): 126 s on one H100.", "HISS single point with a search for lower states in our DFT code, 3 runs (250 to 251 atoms): 79 to 206 s each on one H200.", "HISS single point with a search for lower states in our DFT code (251 atoms): 91 s on one H100.", "r²SCAN displacements of hydrogen in our DFT code, 3 runs (251 atoms): 208 to 278 s each on 16 vCPUs (AMD EPYC)."]}